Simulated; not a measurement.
{"formula": "YMgPd", "space_group": "P-62m", "property": "surface energy and work function", "of": {"face": "(1 1 -2 0)", "terminations": ["half a plane of Mg, with 2 Y at 0.28 Å beneath it as cut", "half a plane of Mg, with 2 Mg at 1.00 Å beneath it as cut"]}, "method": {"name": "r²SCAN on a slab", "program": "dft", "known_error": "In our r²SCAN tests, work functions were 0.2 eV too low on average and up to 0.7 (37 faces of 16 crystals), and five elements' mean surface energies within 21% of measurement; compounds' are untested."}, "notes": ["The surface stress is rough: in our test on one face of a metal, it went from 0.8 to 1.9 N/m with the mesh and the thickness.", "The cut leaves half of one plane on each side, and a face that ends in a whole plane can have very different values.", "The cut breaks 21.0 Y–Mg (3.27 to 3.36 Å), 9.6 Y–Pd (3.03 to 3.07 Å), 7.6 Mg–Pd (2.72 to 2.88 Å) and 1.9 Mg–Mg (3.14 Å) bonds per nm², for the two new faces together.", "The slab's two sides differ, so its energy and stress are their means, and any pair of numbers is in the order of the terminations.", "The slab is bare and stoichiometric. A learned potential (PET-OMat) chose its cut and starting positions, from which r²SCAN relaxed it, with its middle held. A reconstruction may have been missed, and no other thickness was tried."], "structure": {"cell": {"a": 7.453, "c": 4.052}, "sites": [["Y", "3f", 0.4125, 0, 0], ["Mg", "3g", 0.7565, 0, 0.5], ["Pd", "1a", 0, 0, 0], ["Pd", "2d", "1/3", "2/3", 0.5]], "relaxed_in": "r²SCAN", "starting_structure": "a calculated one from the Materials Project", "slab": {"atoms": 54, "thickness_A": 11.2, "surface_cell": {"a": 4.05, "b": 25.82, "gamma": 90.0}}}, "values": {"mean_surface_energy_J_per_m2": 1.13, "work_function_eV": [2.95, 3.28], "mean_tensile_surface_stress_averaged_over_directions_N_per_m": 1.3, "outer_atoms_move_out_from_slab_middle_A": [{"Mg": 0.05}, {"Mg": -0.12}]}, "ground_state": {"method": "r²SCAN", "program": "dft", "energy_above_hull_meV_per_atom": 0, "magnetic_order": "none"}, "notes_on_the_results": {"notes": ["Another cut of this face gives 1.08 J/m², as the mean of its two sides."]}, "run_times": {"this_property": ["The learned potential PET-OMat, first guess at the structure, which DFT may not use (9 atoms): 13 s on 4 vCPUs (AMD EPYC).", "The learned potential PET-OMat, screening and relaxations of candidate slabs, 3 runs (at most 112 atoms): from 26 s (1 face) to 2.9 min (10 faces) on 16 vCPUs (Intel Xeon), summing to 3.9 min.", "r²SCAN relaxation in a fixed cell, 4 runs (cell with vacuum, 4 steps): from 31 s (18 atoms, 45 k-points) to 2.9 min (54 atoms, 18 k-points) on 16 vCPUs (AMD EPYC), summing to 4.6 min.", "r²SCAN single point, 5 runs: from 33 s (27 atoms, 64 k-points, cell with vacuum) to 3.0 min (54 atoms, 42 k-points, cell with vacuum) on 16 vCPUs (AMD EPYC), summing to 6.2 min.", "r²SCAN single point, 3 runs (9 atoms): from 31 s (1,024 k-points) to 1.9 min (1,232 k-points) on 4 vCPUs (AMD EPYC), summing to 4.2 min.", "Together these used 4.2 vCPU-hours.", "These runs were for 4 cuts of its faces together."]}}